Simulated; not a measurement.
{"material": "amorphous Ta₈₈Si₁₂ oxide", "nominal_atomic_percent": {"O": 70.93, "Si": 3.49, "Ta": 25.58}, "how_its_cells_were_made": "The learned potential PET-MAD-S 1.6 cooled 6 melts of about 102 atoms (starting temperature 4200 to 4500 K) at 92 to 99 K/ps, with its pressure corrected to DFT's, to 45% of their starting temperature, and then to 300 K in a few ps. VASP, in r²SCAN+rVV10 without spin, then relaxed each glass's atoms and volume at 0 K. Springs kept the hot anions from pairing. So fast a quench leaves more disorder than a real glass has, and the composition may really crystallise or unmix.", "cell": "Number 6 of 6. One cell's values scatter about the glass's.", "atoms_in_the_cell": {"O": 71, "Si": 3, "Ta": 26}, "structure": {"method": "A learned potential's quench, last relaxed in r²SCAN+rVV10 by our DFT code.", "cubic_cell_side_angstrom": 11.385, "positions_angstrom": {"O": [[0.38, 8.07, 2.07], [0.6, 0.72, 4.09], [8.05, 3.88, 1.67], [5.69, 10.45, 5.9], [11.08, 10.33, 6.05], [0.9, 6.16, 4.11], [6.51, 1.09, 4.42], [11.11, 2.72, 5.36], [8.31, 8.88, 7.61], [3.01, 3.53, 8.31], [7.74, 6.31, 3.58], [8.26, 6.3, 11.2], [3.51, 5.37, 10.7], [0.26, 0.63, 0.57], [10.86, 7.39, 7.53], [10.38, 2.87, 11.13], [2.94, 7.05, 2.05], [2.9, 9.95, 6.41], [1.16, 9.78, 10.81], [4.1, 1.36, 9.74], [8.11, 3.57, 5.09], [9.52, 1.75, 2.42], [6.04, 3.87, 3.71], [1.39, 4.06, 10.42], [1.55, 9.35, 4.08], [3.43, 9.76, 9.02], [9.8, 10.27, 11.29], [1.3, 1.24, 9.77], [1.98, 3.78, 4.29], [6.45, 10.93, 11.23], [5.89, 5.89, 6.84], [9.63, 8.24, 5.23], [9.58, 1.02, 6.7], [3.38, 7.93, 4.83], [8.85, 8.26, 2.26], [1.25, 1.21, 7.17], [5.76, 8.99, 2.73], [7.48, 1.89, 9.63], [10.84, 9.92, 8.66], [6.54, 7.18, 9.4], [5.49, 2.02, 0.37], [4.11, 5.52, 4.73], [8.42, 6.18, 7.52], [7.1, 2.09, 7.11], [3.81, 10.82, 0.71], [10.54, 10.46, 2.46], [3.97, 2.0, 3.11], [10.61, 5.25, 5.92], [0.4, 2.85, 1.87], [5.84, 11.04, 8.65], [9.95, 0.95, 9.34], [4.61, 3.01, 5.6], [10.22, 5.63, 9.68], [10.44, 7.75, 11.19], [0.74, 5.07, 8.07], [2.05, 7.18, 9.66], [5.7, 0.02, 2.19], [3.95, 10.46, 4.0], [5.04, 8.29, 7.29], [10.41, 5.33, 0.92], [3.97, 4.53, 2.11], [6.8, 8.53, 0.25], [3.16, 6.07, 7.46], [9.99, 4.36, 3.34], [7.72, 10.02, 4.06], [2.66, 2.08, 0.71], [4.11, 8.31, 0.17], [6.9, 7.86, 5.55], [5.88, 6.15, 0.55], [3.87, 0.76, 7.26], [9.54, 3.63, 8.0]], "Si": [[2.96, 9.55, 4.87], [9.86, 6.26, 11.1], [6.87, 7.06, 10.99]], "Ta": [[2.66, 8.8, 10.34], [4.21, 1.22, 1.41], [0.06, 4.35, 4.56], [11.34, 0.84, 5.93], [3.82, 3.75, 3.97], [1.0, 2.49, 11.3], [5.45, 9.68, 1.0], [2.77, 1.69, 8.43], [9.91, 3.55, 1.4], [1.67, 7.59, 3.31], [8.15, 8.18, 4.19], [11.05, 11.04, 10.17], [10.14, 9.01, 7.1], [10.23, 8.94, 1.31], [5.97, 0.92, 10.11], [7.79, 4.49, 3.46], [10.21, 5.51, 7.8], [6.98, 7.4, 7.53], [6.46, 2.6, 5.43], [8.79, 1.97, 8.16], [4.08, 5.95, 0.93], [11.1, 0.85, 2.43], [4.59, 10.31, 7.4], [2.27, 5.24, 9.04], [4.32, 6.68, 6.19], [5.91, 10.65, 3.98]]}}, "density": {"method": "The volume that VASP's r²SCAN+rVV10 gave after the learned potential's quench.", "known_error": "It was 4% from the measured density (root mean square) in 45 oxide glasses and dense films.", "g_per_cm3": 6.67}, "thermal_conductivity": {"method": "Calculated by the harmonic theory of Allen and Feldman, in r²SCAN+rVV10 without spin, by our plane-wave PAW DFT code. That relaxed the cell's atoms again at its volume, to 0.003 eV/Å, and found its force constants by perturbation theory, at 500 eV and Γ. They were interpolated to 4×4×4 wavevectors, with the long-ranged forces of the Born charges. A mode's diffusivity sums its couplings to the others by the heat flux, and we gave that sum's delta function a Gaussian's standard deviation of 1.1 meV, which is four spacings of the lower half of the modes. The modes have Bose–Einstein statistics, and the structure is frozen at every temperature. Anharmonicity, the long free paths of sound waves, any electrons' heat and a film's interfaces are left out.", "known_error": "It usually reads low, and it failed its check on films. For about 55 bulk oxide glasses at room temperature, it gave a median 0.8 of the measured value, and 0.65 to 1.1 for eight in ten. About a quarter of those were measured as diffusivities, which we multiplied by our own heat capacities. For 19 oxide and nitride films the median was 0.8 too, but that range was 0.5 to 1.6, and it predicted the changes between one laboratory's films no better than assuming none. In–Zn and In–Ga–Zn oxides read 0.45 to 0.75, and no oxide of Hf or Zr could be checked. Other temperatures are nearly unchecked, and the cold values can be much lower still, as Si₃N₄'s was at 100 K.", "cautions": ["Some of these results are doubtful; see the notes after them."], "at_300_k_w_per_m_k": 0.624, "along_x_y_and_z_at_300_k_w_per_m_k": [0.562, 0.639, 0.669], "by_temperature_w_per_m_k": {"100 K": 0.352, "150 K": 0.46, "200 K": 0.532, "250 K": 0.584, "300 K": 0.624, "400 K": 0.676, "500 K": 0.708, "600 K": 0.729}, "notes_on_the_results": {"cautions": ["In this cell, some interpolated modes away from Γ are imaginary, and are left out."]}}, "dielectric_response": {"method": "Perturbation theory in r²SCAN+rVV10 by our DFT code, on a shifted 2×2×2 mesh, with the ions' part from the harmonic modes at Γ. One soft mode can dominate that part in a cell.", "known_error": "These weren't themselves checked against measurements. In 356 oxide cells both constants were a median 2% above those of a method in VASP, whose static constant erred by about 25% against measured oxides. That one was 1.6 to 1.8 times too high for five of nine films with much La or Zr, and only 0.4 to 0.6 of the four highest measured constants, those of Nb₂O₅, SrTa₂O₆, LaLuO₃ and a bismuth borate.", "electronic_dielectric_constant": 3.9, "static_dielectric_constant": 16.6, "mean_born_charges_e": {"O": -2.41, "Si": 3.92, "Ta": 6.13}}, "run_times": ["r²SCAN+rVV10 relaxation, perturbation theory with a field and Allen–Feldman sums in our DFT code (100 atoms): 564 s on 16 vCPUs (AMD EPYC)."]}